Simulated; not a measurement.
{"formula": "CaRhZn4", "space_group": "Pmma", "property": "Bader charges", "method": {"name": "r²SCAN, with Bader's analysis of the density", "program": "our DFT code", "known_error": "In our tests on over 100 crystals, our DFT code's and VASP's mean charges of an element differed by 0.01 e in the median, and by about 0.3 e at most, in perchlorates, where our DFT code's match a calculation with all the electrons."}, "notes": ["Sites are numbered by element in the order of the structure's list, and are given only where an element's atoms differ by 0.05 e or more.", "A Bader charge is not an oxidation state: in a salt it's usually smaller, and in an alloy it also counts how the atoms share the space.", "Our own script averages the atoms' charges, and gives any maximum of the density on a bond between two like atoms of a non-metal or metalloid to those atoms.", "Electrons between the atoms, as in an electride, count as an atom's unless the density has a maximum there."], "values": {"mean_charges_e": {"Ca": 1.35, "Rh": -1.04, "Zn": -0.08}, "charges_of_unlike_sites_e": {"Zn1": 0.12, "Zn2": -0.11, "Zn3": -0.16}, "mean_basin_volumes_Å3": {"Ca": 14.2, "Rh": 20.5, "Zn": 17.9}}, "structure": {"cell": {"a": 7.782, "b": 3.993, "c": 6.848}, "sites": [["Ca", "2e", 0.25, 0, 0.383], ["Rh", "2e", 0.25, 0, 0.7887], ["Zn", "2a", 0, 0, 0], ["Zn", "2f", 0.25, 0.5, 0.0345], ["Zn", "4j", 0.0578, 0.5, 0.6953]], "relaxed_in": "r²SCAN", "starting_structure": "a calculated one from the Alexandria database"}, "ground_state": {"method": "r²SCAN", "program": "our DFT code", "energy_above_hull_meV_per_atom": 72, "magnetic_order": "none"}, "run_times": {"this_property": ["Our DFT code, r²SCAN single point with Bader charges (12 atoms, 450 k-points): 18 s on 16 vCPUs (AMD EPYC)."]}}